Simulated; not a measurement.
{"formula": "Sr5Mn2N6", "space_group": "C2/c", "property": "magnetic ordering temperature, exchange couplings and magnons", "method": {"name": "r²SCAN fit to collinear orders' energies, with a classical Monte Carlo", "program": "The DFT code and UppASD 6.0.2", "known_error": "On insulators in our tests, it came within a quarter of the measured ordering temperature for 8 of 17, and was mostly too high."}, "notes": ["The couplings are from the energies of collinear orders, with the relaxed crystal held. 17 runs were made, in cells of up to 52 atoms. The k-meshes have 24 to 50 points.", "The Curie–Weiss temperature is much rougher than an ordering temperature, and can have the wrong sign where couplings compete.", "A coupling's neighbours are the number of such pairs that an atom of its first site has, on average.", "With the same couplings, quantum spins S would have mean-field and Curie–Weiss temperatures (S + 1)/S times as large as these classical ones.", "For Cr, Mn, Fe and Ni, r²SCAN's couplings are about 1.2 to 2.2 times too strong (judging by Alaei et al., arXiv:2504.15764). Classical spins order too low, which partly hides that in the temperature.", "The remaining notes are on the crystal's structure and ground state.", "r²SCAN can choose the wrong magnetic order, or give one to a crystal that really has none."], "caution": "Some of these results are doubtful; see the notes after them.", "structure": {"cell": {"a": 10.217, "b": 6.693, "c": 13.211, "beta": 101.85}, "sites": [["Sr", "4e", 0, 0.1236, 0.25], ["Sr", "8f", 0.0636, 0.2358, 0.9972], ["Sr", "8f", 0.1587, 0.4052, 0.7163], ["Mn", "8f", 0.2281, 0.3878, 0.4332], ["N", "8f", 0.062, 0.4546, 0.374], ["N", "8f", 0.1494, 0.0434, 0.6424], ["N", "8f", 0.2182, 0.0619, 0.4335]], "relaxed_in": "r²SCAN", "starting_structure": "a calculated one from the Materials Project"}, "values": {"neel_temperature_K": null, "mean_field_temperature_K": null, "curie_weiss_temperature_K": -487, "model_keeps_the_order": true, "magnon_bandwidth_meV": null, "mean_spins_with_what_they_induce_μB": {"Mn": 2.0}, "chief_couplings": [{"pair": "Mn–Mn", "distance_Å": 2.53, "neighbours": 1, "spins": "opposed", "J_meV": -128.4}, {"pair": "Mn–Mn", "distance_Å": 5.15, "neighbours": 1, "spins": "opposed", "J_meV": -3.5}, {"pair": "Mn–Mn", "distance_Å": 5.98, "neighbours": 2, "spins": "opposed", "J_meV": 1.4}, {"pair": "Mn–Mn", "distance_Å": 6.77, "neighbours": 2, "spins": "parallel", "J_meV": 1.6}]}, "ground_state": {"method": "r²SCAN", "program": "dft", "energy_above_hull_meV_per_atom": 50, "magnetic_order": "antiferromagnetic"}, "notes_on_the_results": {"notes": ["They are fitted to E = −Σ J e·e over pairs of unit vectors, so a positive J favours parallel spins. There are 10 couplings, out to 6.8 Å, which take in those of longer bonds. Of the couplings, 6 are too small to tell from none, and taken as none. The fit misses the energies by 1.7 meV per spin, where those energies span 140 meV per spin. With only 7 of the couplings it misses by 2.8, so the others may be standing in for something else, and the results are rough.", "All of one atom's couplings add up to: Mn +132 meV. In such a sum each counts as positive where it favours this order. In the model, parallel spins lie 129 meV per spin above this order, with the structure held.", "In the model this order is stable against every small turn, so no spiral, canting or other order lies lower.", "In a classical Monte Carlo (UppASD) it is disordered even at a twenty-fifth of the 512 K of mean field, so no ordering temperature or magnons are given. Its couplings of over a twentieth of the strongest join the spins only into small groups.", "Once relaxed, the crystal with parallel spins lies only 2.9 meV per spin above this order, which is far less than in the model. So that state has another structure or other moments, which the model leaves out.", "The remaining notes are on the crystal's structure and ground state.", "Against the structure on which the magnetic orders were first compared, the lowest one's relaxation strains the crystal by up to 2.5% and shifts atoms by up to 0.14 Å.", "Without a U, the gap in r²SCAN of a compound with moments on an open d shell can be several times too narrow."]}, "run_times": {"this_property": ["r²SCAN single point, 17 runs (spin-polarised): from 16 s (26 atoms, 50 k-points) to 87 s (52 atoms, 30 k-points) on 16 vCPUs, summing to 11 min.", "UppASD, classical Heisenberg Monte Carlo temperature scan with the model's ground state and spin waves (4 spins and 12 couplings per cell, supercells of some thousands of spins): 5 s on 16 vCPUs (AMD EPYC).", "Together these used 2.9 vCPU-hours."]}}